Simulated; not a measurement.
{"formula": "NaSn4(PO4)3", "space_group": "R3c", "property": "elastic stiffness", "method": {"name": "r²SCAN, from the stresses under strains of about 1% with the atoms relaxed, at 0 K", "program": "dft", "known_error": "In our tests of r²SCAN on semiconductors and insulators without moments, the bulk modulus was typically 6% from the measured one (167 crystals), and the shear modulus 4%, mostly too high (57)."}, "notes": ["The constants are the independent ones, in Voigt's notation, with x along a and y in the plane of a and b.", "The first three moduli are a polycrystal's, as Hill's means of Reuss's and Voigt's bounds, and they give the sound speeds and the Debye temperature. The hydrostatic bulk modulus is a single crystal's, in the limit of zero pressure. The minimum conductivity is Cahill's estimate of what vibrations alone would carry in the same solid fully disordered, at high temperature, and isn't the crystal's.", "An elastically stable crystal can still have unstable vibrations.", "The values leave out spin–orbit coupling.", "The remaining notes are on the crystal's structure and ground state.", "The gap in r²SCAN is typically 20 to 30% too narrow, by our tests."], "values": {"bulk_modulus_GPa": 17.5, "shear_modulus_GPa": 13.7, "young_modulus_GPa": 32.7, "poisson_ratio": 0.19, "elastically_stable": true, "elastic_constants_GPa": {"C11": 36.3, "C12": 7.8, "C13": 7.0, "C33": 41.9, "C44": 13.0, "C14": 3.7}, "density_g_per_cm3": 3.98, "hydrostatic_bulk_modulus_GPa": 17.5, "bulk_modulus_bounds_GPa": [17.5, 17.5], "shear_modulus_bounds_GPa": [13.2, 14.2], "universal_anisotropy_index": 0.39, "bulk_over_shear_modulus": 1.28, "young_moduli_along_x_y_z_GPa": [32.3, 32.3, 39.7], "linear_compressibilities_along_x_y_z_per_TPa": [19.9, 19.9, 17.2], "longitudinal_sound_speed_km_per_s": 3.0, "transverse_sound_speed_km_per_s": 1.86, "mean_sound_speed_km_per_s": 2.05, "debye_temperature_K": 240, "minimum_lattice_thermal_conductivity_W_per_m_K": 0.58}, "measured": ["Measured: density 4.099 g/cm³ (calculated from X-ray cell, X-ray diffraction)."], "structure": {"cell": {"a": 9.649, "c": 24.315}, "sites": [["Na", "6a", 0, 0, 0.0028], ["Sn", "6a", 0, 0, 0.1489], ["Sn", "18b", 0.1382, 0.406, 0.4479], ["P", "18b", 0.005, 0.4553, 0.2421], ["O", "18b", 0.0228, 0.4821, 0.6865], ["O", "18b", 0.0453, 0.4371, 0.5662], ["O", "18b", 0.1491, 0.4019, 0.1183], ["O", "18b", 0.1718, 0.4901, 0.2612]], "relaxed_in": "r²SCAN", "starting_structure": "a measured one from the Crystallography Open Database"}, "ground_state": {"method": "r²SCAN", "program": "dft", "energy_above_hull_meV_per_atom": 0, "magnetic_order": "none"}, "run_times": {"this_property": ["r²SCAN relaxation in a fixed cell for the elastic constants, 5 runs (40 atoms, 3×3×3 k-mesh): from 34 s (4 steps) to 92 s (7 steps) on 16 vCPUs (AMD EPYC), summing to 5.1 min."]}}